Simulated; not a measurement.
{"conductor": "TiSi2 (C49)", "space_group": "Cmcm (63)", "shape": "a free-standing wire along [100]", "atoms_in_the_bare_cut's_repeat": "Ti4Si8", "nominal_diameter_nm_at_r²SCAN's_lattice": 0.78, "series": ["The wires of TiSi2 (C49) along [100]", "Conductors' bare wires of about 0.8 nm in diameter"], "about": "The ballistic conductance counts the channels that are open along the current, with the atoms at rest. It's the most that this perfect periodic structure could pass, with ideal contacts, and isn't a resistivity: a real line conducts far less once it's longer than a mean free path, and roughness can scatter its surface's states most.", "method": "Plane-wave PAW DFT in VASP, in r²SCAN, PBEsol and RPBE, at 450 eV, with the datasets Si and Ti_pv, about 11 Å of vacuum and no dipole correction. The structure is r²SCAN's, and in PBEsol and RPBE it's scaled evenly to that method's own bulk volume, without being relaxed again. The self-consistent run, which gives the work function, has a Gaussian smearing of 0.06 eV, and k-points that span 60 Å or more. In its fixed potential we took the bands and their slopes at 69 k-points in r²SCAN, on a mesh that is 4 times as fine near the Fermi level. Our own script then continued each level linearly across its cell of that mesh, found the chemical potential at 300 K, and averaged the number of open channels over the electrons' energies. The bulk's values are calculated likewise, along the same direction. The nominal diameter and cross-section are those of a cylinder that holds the conductor's atoms at the bulk's mean volume for an atom. The excess energy is at 0 K, over as much of the bulk crystal as its atoms make. 1 fΩ m² is 10⁻¹⁵ Ω m², and one quantum is 77.5 µS.", "structure_found_by": "Of the round cuts of about this diameter through the crystal, we took the one that breaks the fewest bonds for its girth and keeps near the formula, by a count of bonds and not by DFT. It keeps r²SCAN's bulk lattice along its axis, in the shortest repeat. PBEsol relaxed all its atoms, both as cut and from a shaken start with no symmetry. The shaken one ended no lower, to within 5 meV, so r²SCAN then relaxed the other. Longer repeats and other packings weren't searched, so it needn't be the lowest form, and a real wire might reconstruct or break up. r²SCAN's relaxation has 0.1 eV of smearing, and k-points that span 80 Å or more. With those it also tried a start with parallel moments and one with mixed signs. The cell is 0.047 eV lower with moments, so it was relaxed again with them, and the other methods start from those. Each method's final run also started from larger moments, whose state is taken, with no further relaxation, if it's over 3 meV lower. r²SCAN was also searched again with its final run's settings, from parallel and mixed moments, and the lowest settled state is taken if it's over 3 meV lower, in that method alone and with no further relaxation. Another magnetic order may be lower still.", "tests": "Our sums gave free electrons' exact conductance within 1% in one, two and three dimensions, but they can miscount at a node or a small gap, usually upwards, unless the mesh there is very fine. Several metals' bulk conductances are within about 1% of those that a second code, our DFT code, gave by another method, and CoSi's and CuAl2's within 3%. A finer mesh moved most tested bulks' by at most about 1%. In six wires, of Cu, Ru, Mo, NiAl, CoSi and NbAs, a cutoff of 600 eV, 5 Å more vacuum or denser k-points in the self-consistent run moved r²SCAN's conductance by at most 1.3%, its excess energy by 0.2% and its work function by 0.09 eV (2%). Two other settings matter more. ", "lab_check": "The conductance hasn't been checked against measurements. The work functions missed our check, on 24 clean faces of ten elements, in films of 1.5 nm or more, against Derry, Kern and Worth's recommended values (as arXiv:1902.07811 quotes them). On average r²SCAN's were 0.28 eV (5.9%) off, PBEsol's 0.20 eV (4.2%) and RPBE's 0.41 eV (8.7%), mostly too low, where our mark was 5%. Their changes between faces were 38 to 43% off, against a mark of 35%, though about 89% had the right sign.", "doubts": ["Some of these results are doubtful; see the notes after them."], "results": {"r²SCAN": {"ballistic_conductance_along": {"[100]": {"in_quanta_of_2e2_over_h": 2.7, "per_area_of_the_cross_section_per_fOhm_m2": 0.433, "the_bulk's_per_fOhm_m2": 0.362, "over_the_bulk's": 1.2, "quanta_with_the_chemical_potential_shifted_by_eV": {"-0.2": 3.26, "-0.1": 3.11, "+0.1": 3.18, "+0.2": 3.34}, "percent_in_the_up_spin": 42, "conductivity_over_the_bulk's_if_all_states_had_one_lifetime": 0.922}}, "density_of_states_at_the_chemical_potential_per_eV_and_atom_of_the_conductor": 0.346, "the_bulk's_density_of_states": 0.249, "work_function_eV": 4.11, "excess_energy_eV_per_atom": 0.955, "excess_energy_per_nominal_surface_J_m2": 2.11, "moments_in_the_atoms'_spheres_muB": {"least": -0.34, "most": 0.89, "sum": 0.18}}, "PBEsol": {"lengths_scaled_by": 0.994, "ballistic_conductance_along": {"[100]": {"in_quanta_of_2e2_over_h": 2.91, "per_area_of_the_cross_section_per_fOhm_m2": 0.473, "the_bulk's_per_fOhm_m2": 0.378, "over_the_bulk's": 1.25, "quanta_with_the_chemical_potential_shifted_by_eV": {"-0.2": 2.42, "-0.1": 2.98, "+0.1": 2.62, "+0.2": 3.23}, "percent_in_the_up_spin": 40, "conductivity_over_the_bulk's_if_all_states_had_one_lifetime": 0.721}}, "density_of_states_at_the_chemical_potential_per_eV_and_atom_of_the_conductor": 0.904, "the_bulk's_density_of_states": 0.263, "work_function_eV": 4.11, "excess_energy_eV_per_atom": 1.025, "excess_energy_per_nominal_surface_J_m2": 2.3, "moments_in_the_atoms'_spheres_muB": {"least": -0.08, "most": 0.47, "sum": 0.27}}, "RPBE": {"lengths_scaled_by": 1.0098, "ballistic_conductance_along": {"[100]": {"in_quanta_of_2e2_over_h": 3.16, "per_area_of_the_cross_section_per_fOhm_m2": 0.498, "the_bulk's_per_fOhm_m2": 0.357, "over_the_bulk's": 1.4, "quanta_with_the_chemical_potential_shifted_by_eV": {"-0.2": 2.43, "-0.1": 2.94, "+0.1": 3.14, "+0.2": 3.62}, "percent_in_the_up_spin": 39, "conductivity_over_the_bulk's_if_all_states_had_one_lifetime": 0.99}}, "density_of_states_at_the_chemical_potential_per_eV_and_atom_of_the_conductor": 0.596, "the_bulk's_density_of_states": 0.27, "work_function_eV": 4.01, "excess_energy_eV_per_atom": 0.836, "excess_energy_per_nominal_surface_J_m2": 1.81, "moments_in_the_atoms'_spheres_muB": {"least": -0.2, "most": 0.63, "sum": 0.2}}}, "agreement_on_the_conductance_per_area": {"[100]": {"range_across_methods_as_percent_of_their_mean": 14, "it_is": "above the bulk's in every method"}}, "inside_the_wire": {"about": "In r²SCAN. The shares of the conductance along [100] weigh each state by its projections on the atoms' spheres, which favour d orbitals.", "a_bond_joins_atoms_of_the_ideal_cut_within_A": 3.1, "percent_of_the_bulk's_bonds_lost": 31, "mean_change_in_a_bond's_length_percent": -1.5, "widest_distance_across_between_nuclei_A": 7.5, "percent_of_atoms_that_lost_a_bond": 83, "percent_of_the_conductance_on_those": 97}, "structure_in_r²SCAN": {"repeat_A": [[3.5282, 0.0, 0.0]], "currents'_directions": {"[100]": [1.0, 0.0, 0.0]}, "atoms_A": [["Si", 1.764, 4.964, 8.179], ["Ti", 0.0, 3.121, 7.866], ["Ti", 0.0, 5.03, 10.161], ["Si", 1.764, 3.23, 10.061], ["Ti", 0.0, 6.821, 7.934], ["Si", 1.764, 6.859, 9.825], ["Si", 0.0, 5.119, 5.916], ["Si", 1.764, 3.528, 5.952], ["Si", 1.764, 1.33, 8.539], ["Si", 1.764, 6.944, 6.013], ["Ti", 0.0, 1.437, 10.235], ["Si", 1.764, 8.617, 8.045]], "their_moments_muB": [0.0, -0.09, 0.02, -0.02, -0.33, -0.01, -0.06, -0.03, -0.06, -0.03, 0.89, -0.09]}, "notes_on_the_results": {"doubts": ["It has moments in r²SCAN, unlike the bulk in these runs. r²SCAN tends to overestimate a metal's moments, so they may be too large or spurious."]}, "run_times": ["r²SCAN relaxation of a bulk crystal, in VASP, 2 runs (6 atoms): 96 to 441 s each on 16 vCPUs (AMD EPYC, Intel Xeon).", "r²SCAN bands of a bulk crystal, in VASP (6 atoms): 3,177 s on 32 vCPUs (Intel Xeon).", "PBEsol relaxation of a bulk crystal, in VASP, 2 runs (6 atoms): 54 to 194 s each on 16 vCPUs (AMD EPYC, Intel Xeon).", "PBEsol bands of a bulk crystal, in VASP (6 atoms): 1,319 s on 32 vCPUs (Intel Xeon).", "RPBE relaxation of a bulk crystal, in VASP, 2 runs (6 atoms): 70 to 260 s each on 16 vCPUs (AMD EPYC, Intel Xeon).", "RPBE bands of a bulk crystal, in VASP (6 atoms): 2,417 s on 32 vCPUs (AMD EPYC).", "PBEsol relaxation of a wire, in VASP, 2 runs (12 atoms): 269 to 395 s each on 32 vCPUs (AMD EPYC).", "r²SCAN relaxation of a wire, in VASP, 2 runs (12 atoms): 346 to 439 s each on 32 vCPUs (AMD EPYC, Intel Xeon).", "r²SCAN single point of a wire, in VASP, 5 runs (12 atoms): 207 to 542 s each on 32 vCPUs (AMD EPYC, Intel Xeon).", "r²SCAN relaxation of a wire, in VASP, which ended unfinished (12 atoms): 710 s on 32 vCPUs (Intel Xeon).", "r²SCAN bands of a wire, in VASP (12 atoms): 895 s on 32 vCPUs (Intel Xeon).", "r²SCAN single point of a bulk crystal, in VASP (6 atoms): 264 s on 16 vCPUs (Intel Xeon).", "PBEsol bands of a wire, in VASP (12 atoms): 455 s on 32 vCPUs (AMD EPYC).", "PBEsol single point of a wire, in VASP (12 atoms): 117 s on 32 vCPUs (Intel Xeon).", "PBEsol single point of a bulk crystal, in VASP (6 atoms): 149 s on 16 vCPUs (Intel Xeon).", "RPBE bands of a wire, in VASP (12 atoms): 449 s on 32 vCPUs (Intel Xeon).", "RPBE single point of a wire, in VASP (12 atoms): 96 s on 32 vCPUs (Intel Xeon).", "RPBE single point of a bulk crystal, in VASP (6 atoms): 105 s on 16 vCPUs (Intel Xeon)."]}